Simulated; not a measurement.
{"material": "amorphous Si₈₁Mg₁₉ oxide", "family": "silicate glasses and oxynitrides", "design": {"base": "Si", "second": "Mg", "second_percent": 19, "third": null, "third_percent": 0, "fourth": null, "fourth_percent": 0, "nitrogen": 0}, "nominal_atomic_percent": {"Mg": 6.76, "O": 64.41, "Si": 28.83}, "method": "One cell of this glass, which learned potentials quenched from the melt and DFT then relaxed. One cell's values scatter about the glass's. Springs kept the hot anions from pairing. So fast a quench leaves more disorder than a real glass has, and the composition may really crystallise or unmix. VASP then calculated the cells in r²SCAN+rVV10 at one k-point, without spin. A cell counts as relaxed if no force is over 0.15 eV/Å. A learned potential proposes how the ions follow a strain or a field, and directions in which it slides are pinned. That can leave one cell's modulus a fifth too high. The moduli are Voigt's averages, an upper bound. Neighbours are counted within 1.32 times the cation's usual distance to its three nearest anions, and their means are over the cations. The mean bond length averages each kind of bond's median. The formation energy is from the elements' crystals and molecules, whose runs had their own cutoff and k-meshes, with no correction. The electrons' responses are plain r²SCAN's. The spectrum is of independent electrons on a finer mesh, with the empty bands raised by HSE06's shift. Tauc's line is fitted where α is 30,000 to 200,000 per cm, and no gap is given where it ends well below the cells' lowest transitions. The index is at 633 nm, from ε∞ in a finite field, with that spectrum's dispersion.", "check_against_measurements": {"summary": "Against measurements on dense films and bulk glasses of oxides and oxynitrides, this method's mean error, and its root-mean-square error in a change, were: density 1% low and 5% (45 cases); Young's modulus 18% low and 21% (29 cases); index 1% high and 3% (34 cases); dielectric constant κ 3% low and 37% (76 cases); Tauc gap 13% low and 23% (31 cases, and 1 with no value). Over amorphous materials of all sorts, they were 1% high and 2% for 50 bond lengths, and 1% high and 13% for 53 coordination numbers. No formation energy or thermal conductivity was compared.", "properties": {"density": {"bar": "met", "least_change_taken_as_resolved": "12%"}, "Young's modulus": {"bar": "missed, with an error in a change of 21% (23% among films), against a bar of 11% and 64% for predicting no change", "least_change_taken_as_resolved": "26%"}, "refractive index": {"bar": "missed, with an error in a change of 4.1% among films, against a bar of 3.5% and 19% for predicting no change", "least_change_taken_as_resolved": "7%"}, "dielectric constant κ": {"bar": "missed, with an error in a change of 37% (45% among films), against a bar of 15% and 90% for predicting no change", "least_change_taken_as_resolved": "57%"}, "Tauc gap": {"bar": "missed, with an error in a change of 23%, against a bar of 9% and 39% for predicting no change", "least_change_taken_as_resolved": "26%"}, "mean bond length": {"bar": "missed, with an error in a change of 2.7% among films, against a bar of 2% and 22% for predicting no change", "least_change_taken_as_resolved": "4%"}, "mean coordination number": {"bar": "missed, with an error in a change of 13% (15% among films), against a bar of 10% and 69% for predicting no change", "least_change_taken_as_resolved": "17%"}}}, "atoms_in_the_cell": {"Mg": 7, "O": 65, "Si": 29}, "density_g_per_cm3": 2.388, "youngs_modulus_gpa": 69.075, "mean_coordination": 4.083, "mean_bond_length_angstrom": 1.711, "formation_energy_ev_per_atom": -2.939, "bulk_modulus_gpa": 49.883, "shear_modulus_gpa": 27.212, "failures": [], "structure_from_the_learned_potential": {"cubic_cell_side_angstrom": 11.238, "positions_angstrom": {"Mg": [[8.191, 1.015, 7.779], [10.252, 8.146, 7.269], [9.911, 10.345, 8.763], [1.157, 6.494, 4.748], [8.841, 2.587, 1.86], [4.142, 9.275, 7.384], [6.883, 3.466, 3.615]], "O": [[6.098, 7.463, 1.183], [5.99, 7.129, 3.787], [3.205, 10.573, 4.057], [6.293, 2.14, 7.487], [2.847, 5.896, 7.286], [6.888, 11.023, 6.814], [1.512, 9.058, 10.643], [8.765, 4.143, 3.087], [0.825, 1.918, 3.111], [9.967, 1.482, 8.388], [9.3, 5.547, 5.394], [11.123, 3.456, 9.735], [4.465, 0.177, 7.811], [2.828, 2.047, 7.33], [4.324, 1.982, 0.945], [1.33, 6.79, 9.18], [7.52, 2.052, 4.768], [2.037, 8.101, 4.185], [7.218, 4.335, 6.28], [0.538, 3.315, 7.356], [4.206, 8.647, 2.668], [7.043, 8.541, 5.718], [5.145, 4.069, 3.707], [5.31, 6.538, 6.285], [1.727, 2.881, 0.312], [3.343, 1.794, 3.531], [6.291, 0.265, 0.267], [8.624, 9.23, 7.627], [8.372, 6.253, 7.768], [4.445, 8.754, 5.303], [0.515, 6.982, 6.628], [8.664, 6.774, 0.896], [0.036, 5.228, 3.796], [11.213, 11.073, 1.746], [2.332, 0.312, 0.22], [5.365, 0.398, 2.756], [10.948, 10.011, 6.987], [10.648, 4.584, 0.78], [8.858, 0.114, 0.64], [9.588, 1.254, 3.263], [10.589, 8.544, 9.209], [11.165, 11.119, 10.386], [5.869, 8.945, 8.031], [1.903, 3.216, 5.173], [4.945, 0.884, 5.347], [9.065, 5.294, 10.113], [2.14, 11.103, 8.92], [9.323, 3.893, 7.697], [3.336, 5.559, 4.815], [8.06, 11.147, 9.444], [9.472, 0.672, 5.875], [2.544, 4.089, 2.822], [4.69, 4.146, 6.92], [7.648, 9.164, 11.214], [0.871, 0.988, 6.154], [11.234, 10.761, 4.336], [7.023, 6.865, 10.057], [10.426, 2.08, 0.617], [2.499, 8.52, 7.599], [3.528, 1.919, 9.772], [6.9, 2.37, 1.805], [4.121, 6.062, 2.255], [11.078, 6.987, 0.016], [6.718, 4.496, 8.809], [10.042, 3.096, 5.028]], "Si": [[9.872, 5.928, 0.164], [5.617, 0.786, 6.774], [3.869, 4.897, 3.358], [8.636, 5.004, 6.731], [2.098, 2.774, 3.635], [9.914, 4.55, 4.197], [5.106, 7.331, 2.425], [7.122, 9.339, 7.166], [10.959, 11.137, 5.91], [10.412, 0.425, 0.485], [4.248, 0.557, 3.911], [2.985, 1.817, 0.065], [5.753, 1.292, 1.437], [5.744, 7.722, 5.264], [7.383, 7.59, 0.236], [11.12, 0.603, 3.16], [7.769, 5.724, 9.212], [6.182, 3.814, 7.409], [10.523, 2.974, 8.306], [0.508, 7.861, 10.061], [1.544, 10.635, 10.367], [3.202, 1.016, 8.483], [4.043, 5.518, 6.303], [1.8, 7.11, 7.638], [7.625, 10.765, 10.93], [3.329, 8.953, 4.025], [0.166, 3.322, 0.053], [9.062, 1.817, 4.769], [1.503, 2.409, 6.488]]}}, "structure_relaxed_by_dft": {"cubic_cell_side_angstrom": 11.207, "positions_angstrom": {"Mg": [[8.193, 1.014, 7.733], [10.237, 8.124, 7.25], [9.899, 10.321, 8.736], [1.149, 6.459, 4.744], [8.809, 2.576, 1.831], [4.129, 9.231, 7.399], [6.864, 3.451, 3.593]], "O": [[6.058, 7.482, 1.165], [5.962, 7.119, 3.766], [3.173, 10.553, 4.06], [6.282, 2.131, 7.47], [2.843, 5.874, 7.269], [6.882, 10.988, 6.791], [1.52, 9.027, 10.639], [8.744, 4.114, 3.075], [0.814, 1.917, 3.092], [9.97, 1.468, 8.356], [9.282, 5.532, 5.366], [11.084, 3.454, 9.719], [4.469, 0.165, 7.807], [2.839, 2.034, 7.298], [4.314, 1.992, 0.955], [1.325, 6.744, 9.177], [7.486, 2.037, 4.762], [2.007, 8.079, 4.207], [7.199, 4.323, 6.251], [0.56, 3.33, 7.348], [4.164, 8.634, 2.666], [7.036, 8.518, 5.695], [5.129, 4.055, 3.698], [5.306, 6.513, 6.269], [1.724, 2.878, 0.315], [3.328, 1.796, 3.519], [6.254, 0.266, 0.25], [8.62, 9.209, 7.608], [8.347, 6.242, 7.737], [4.428, 8.73, 5.298], [0.505, 6.938, 6.62], [8.612, 6.76, 0.902], [0.057, 5.184, 3.776], [11.181, 11.025, 1.735], [2.331, 0.314, 0.233], [5.349, 0.388, 2.751], [10.947, 9.979, 6.978], [10.604, 4.573, 0.796], [8.822, 0.133, 0.628], [9.554, 1.24, 3.245], [10.575, 8.522, 9.19], [11.137, 11.089, 10.351], [5.867, 8.905, 8.013], [1.902, 3.231, 5.152], [4.921, 0.872, 5.34], [9.037, 5.29, 10.085], [2.128, 11.078, 8.9], [9.297, 3.877, 7.671], [3.324, 5.556, 4.788], [8.041, 11.135, 9.4], [9.444, 0.656, 5.86], [2.535, 4.082, 2.787], [4.671, 4.119, 6.883], [7.639, 9.149, 11.164], [0.868, 1.006, 6.132], [0.008, 10.723, 4.325], [6.985, 6.856, 10.018], [10.405, 2.074, 0.621], [2.476, 8.493, 7.612], [3.53, 1.913, 9.749], [6.881, 2.365, 1.795], [4.109, 6.048, 2.231], [11.039, 6.976, 0.045], [6.694, 4.484, 8.783], [10.016, 3.072, 5.019]], "Si": [[9.832, 5.919, 0.181], [5.609, 0.778, 6.757], [3.855, 4.885, 3.333], [8.618, 4.991, 6.704], [2.084, 2.778, 3.615], [9.895, 4.523, 4.18], [5.074, 7.329, 2.408], [7.119, 9.311, 7.146], [10.942, 11.104, 5.898], [10.381, 0.422, 0.48], [4.227, 0.557, 3.903], [2.981, 1.822, 0.074], [5.734, 1.287, 1.433], [5.732, 7.704, 5.25], [7.348, 7.585, 0.226], [11.089, 0.592, 3.147], [7.74, 5.716, 9.182], [6.163, 3.8, 7.379], [10.507, 2.97, 8.284], [0.516, 7.832, 10.054], [1.546, 10.602, 10.35], [3.203, 1.01, 8.46], [4.03, 5.499, 6.278], [1.787, 7.074, 7.634], [7.596, 10.749, 10.884], [3.295, 8.934, 4.031], [0.166, 3.324, 0.065], [9.028, 1.797, 4.75], [1.512, 2.42, 6.467]]}}, "run_times": ["melt and quench on the learned potential PET-MAD-S 1.6 (with VASP's single points, to correct its pressure), 6 runs (99 to 101 atoms): 4,911 to 7,705 s each on 4 vCPUs (AMD EPYC).", "r²SCAN+rVV10 relaxation in VASP, 6 runs (99 to 101 atoms): 241 to 731 s each on 16 vCPUs (AMD EPYC, Intel Xeon).", "r²SCAN response to a field in VASP, 4 runs (99 to 101 atoms): 830 to 1,248 s each on 16 vCPUs (AMD EPYC).", "r²SCAN+rVV10 force constants in VASP, 4 runs (99 to 101 atoms): 425 to 629 s each on 16 vCPUs (AMD EPYC).", "r²SCAN+rVV10 elastic constants in VASP, 6 runs (99 to 101 atoms): 661 to 1,110 s each on 16 vCPUs (AMD EPYC, Intel Xeon).", "HSE06 levels in VASP, 4 runs (99 to 101 atoms): 116 to 220 s each on 16 vCPUs (AMD EPYC, Intel Xeon).", "r²SCAN optical spectrum in VASP, 4 runs (99 to 101 atoms): 326 to 605 s each on 16 vCPUs (AMD EPYC, Intel Xeon).", "r²SCAN response to a field in VASP (again, by damped steps, as the Born charges had missed their sum rule), 2 runs (101 atoms): 1,341 to 1,586 s each on 16 vCPUs (AMD EPYC)."]}